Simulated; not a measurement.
{"formula": "NbNi4Ga", "space_group": "C2/m", "property": "orbital make-up of the electronic states", "method": {"name": "r²SCAN, with Löwdin's projections of the states", "program": "our DFT code", "known_error": "In our tests on 61 crystals, our DFT code and VASP agreed within 0.05 eV on a centre and 1 point on a share nine times in ten, but another choice of orbitals often changes a share by 10 to 60% of itself, and typically moves a centre by 0.1 eV, or by 0.3 for an early metal's d and 0.7 for a metal's p."}, "notes": ["Our DFT code projects the states on free atoms' orbitals, made orthogonal by Löwdin's method, and our own script averages over energy, so counts and shares are approximate.", "A shell's centre is the mean energy of the middle 80% of its filled states, over all its element's atoms, and its marks are the means around their 10% and 90% points. Its count includes its share of the bonds, so a formally empty shell has one too.", "Energies are from the Fermi level, and states are counted down to −12 eV, or −17 for Nb 4d, Ga 4s and Ga 4p. A shell may have gaps between its marks, so its centre is a mean and needn't be a level. Weight in a distant band can pull a mark far out, and the centre too.", "Densities of states are of both spins, and are converged to about 5%, except beside narrow peaks and in dips. Those at the Fermi level are averaged over about 0.1 eV, so beside a steep edge they take in its tail.", "The rest of the states lies in shells that aren't named, such as most elements' outer s, or in no orbital, as between the atoms. Most metals' empty p shells aren't projected on, so their neighbours' counts and shares take in part of that weight."], "structure": {"cell": {"a": 8.273, "b": 3.45, "c": 5.411, "beta": 108.96}, "sites": [["Nb", "2a", 0, 0, 0], ["Ni", "4i", 0.3313, 0, 0.1648], ["Ni", "4i", 0.3355, 0, 0.6615], ["Ga", "2c", 0, 0, 0.5]], "relaxed_in": "r²SCAN", "starting_structure": "a calculated one from the Alexandria database"}, "values": {"filled_shells": {"Nb 4d": {"electrons_per_atom": 4.4, "centre_eV": -3.21, "lower_mark_eV": -5.3, "upper_mark_eV": -0.8}, "Ni 3d": {"electrons_per_atom": 8.8, "centre_eV": -2.06, "lower_mark_eV": -3.7, "upper_mark_eV": -0.8}, "Ga 4s": {"electrons_per_atom": 1.2, "centre_eV": -7.62, "lower_mark_eV": -9.5, "upper_mark_eV": -3.4}, "Ga 4p": {"electrons_per_atom": 2.6, "centre_eV": -3.95, "lower_mark_eV": -6.6, "upper_mark_eV": -1.2}}, "states_at_the_fermi_level_per_eV_per_atom": 0.67, "mean_states_per_eV_per_atom_in_ranges_from_the_fermi_level": {"−1.5 to 0 eV": 1.48, "−0.3 to 0 eV": 0.65, "0 to 0.3 eV": 0.6, "0 to 1.5 eV": 0.57}, "shares_at_the_fermi_level_percent": {"Ni 3d": 59, "Nb 4d": 19, "Ga 4p": 6, "Ga 4s": 2, "the rest": 14}, "states_at_the_fermi_level_per_eV_per_atom_of_its_element": {"Nb 4d": 0.76, "Ni 3d": 0.59, "Ga 4s": 0.096, "Ga 4p": 0.22}}, "ground_state": {"method": "r²SCAN", "program": "our DFT code", "energy_above_hull_meV_per_atom": 90, "magnetic_order": "none"}, "notes_on_the_results": {"notes": ["Within 1.5 eV of the Fermi level the density of states, per eV and atom and averaged over about 0.1 eV, is highest (2.48) at −0.90 eV. Within 1.5 eV of the Fermi level it is lowest (0.39) at the upper end of that range."]}, "run_times": {"this_property": ["Our DFT code, r²SCAN single point with density of states (6 atoms, 847 k-points, 5,733-point k-mesh for the density of states): 37 s on 16 vCPUs (AMD EPYC)."]}}